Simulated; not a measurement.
{"formula": "C6H6N4", "space_group": "P2_1/c", "property": "electric field gradients and quadrupole couplings", "method": {"name": "r²SCAN+rVV10", "program": "dft", "known_error": "In our tests on 74 crystals, 83 quadrupole couplings of various elements lay typically 10% from the measured ones, and within 25% four times in five, though small ones can be far off."}, "notes": ["The gradients are for atoms at rest. Vzz is the tensor's principal value of largest size. A coupling is the size of eQVzz/h, for the isotope's tabulated quadrupole moment Q (Stone, IAEA, INDC(NDS)-0833, 2021). A site's number counts its element's sites in the structure's order.", "Our tests had no ²H, and no ¹⁴N in a molecule. Where water or a CH₃, NH₃ or NH₄ group turns, a measured coupling is an average, and can be far smaller.", "The remaining notes are on the crystal's structure and ground state.", "In a crystal of molecules, the gap in r²SCAN+rVV10 was typically 35 to 45% narrower than by G₀W₀ in our tests."], "caution": "Some of these results are doubtful; see the notes after them.", "values": {"sites": {"C1": {"Vzz_1e21_V_per_m2": -1.4, "asymmetry": 0.07}, "C2": {"Vzz_1e21_V_per_m2": -1.79, "asymmetry": 0.01}, "C3": {"Vzz_1e21_V_per_m2": -1.84, "asymmetry": 0.65}, "H1": {"Vzz_1e21_V_per_m2": 2.91, "asymmetry": 0.11, "isotope": "2H", "quadrupole_coupling_size_MHz": 0.201, "highest_NQR_line_MHz": 0.156}, "H2": {"Vzz_1e21_V_per_m2": 2.14, "asymmetry": 0.2, "isotope": "2H", "quadrupole_coupling_size_MHz": 0.148, "highest_NQR_line_MHz": 0.119}, "H3": {"Vzz_1e21_V_per_m2": 3.06, "asymmetry": 0.1, "isotope": "2H", "quadrupole_coupling_size_MHz": 0.212, "highest_NQR_line_MHz": 0.164}, "N1": {"Vzz_1e21_V_per_m2": -6.66, "asymmetry": 0.33, "Vzz_axis": "at 50° to its shortest bond (to C)", "isotope": "14N", "quadrupole_coupling_size_MHz": 3.29, "highest_NQR_line_MHz": 2.74}, "N2": {"Vzz_1e21_V_per_m2": 3.25, "asymmetry": 0.94, "Vzz_axis": "at 90° to the line to its nearest atom, an H", "isotope": "14N", "quadrupole_coupling_size_MHz": 1.6, "highest_NQR_line_MHz": 1.58}}}, "structure": {"cell": {"a": 4.806, "b": 9.78, "c": 6.839, "beta": 110.82}, "sites": [["C", "4e", 0.0625, 0.0628, 0.0525], ["C", "4e", 0.0843, 0.2241, 0.6352], ["C", "4e", 0.3467, 0.0879, 0.1903], ["H", "4e", 0.0258, 0.1188, 0.6487], ["H", "4e", 0.4549, 0.7277, 0.6557], ["H", "4e", 0.4605, 0.5232, 0.2489], ["N", "4e", 0.0999, 0.6823, 0.4798], ["N", "4e", 0.3557, 0.2236, 0.2405]], "relaxed_in": "r²SCAN+rVV10", "starting_structure": "a measured one from the Crystallography Open Database"}, "ground_state": {"method": "r²SCAN+rVV10", "program": "dft", "energy_above_hull_meV_per_atom": 161, "magnetic_order": "none"}, "notes_on_the_results": {"notes": ["By Löwdin's projections, N1's p orbital along the axis of Vzz holds 1.53 electrons, and the two across it 1.20 each on average; N2's p orbital along the axis of Vzz holds 1.18 electrons, and the two across it 1.40 each on average. These counts move charge from anions to cations, so they compare only between sites with like neighbours, and to about 0.03 electron. In our tests such counts followed large changes of a gradient, but not always those of about 10%.", "Where the asymmetry is near 1, Vzz's sign and axis say little.", "The remaining notes are on the crystal's structure and ground state.", "Its volume ends 7% smaller than in the measured structure from which it began. The calculation leaves out thermal and zero-point expansion."]}, "run_times": {"this_property": ["r²SCAN+rVV10 single point with electric field gradients (32 atoms, 144 k-points): 11 s on 16 vCPUs (Intel Xeon).", "r²SCAN+rVV10 single point (32 atoms, 144 k-points): 13 s on 16 vCPUs (AMD EPYC).", "Together these used 6.4 vCPU-minutes."]}}